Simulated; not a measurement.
{"formula": "K4La3AcSe8", "space_group": "R-3m", "property": "relaxed structure and formation energy", "method": {"name": "r²SCAN+rVV10", "program": "dft", "known_error": "On compounds with a large volume per atom in our tests, it missed measured formation enthalpies by 0.06 eV per atom and volumes by 1.7% on average."}, "notes": ["A learned potential took the relaxation's first steps, and DFT finished it. No distortion of lower symmetry was looked for, except any that an order of spins or orbitals brings, so the crystal may be unstable against one.", "The values with spin–orbit coupling rest on a further run, with no atom moved. All the others leave it out.", "The hull is built from a list of measured and predicted phases of these elements, in the same method. Most of those were relaxed by a learned potential and then loosely by DFT, which in a few left the potential's cell as it was.", "A label such as K1 counts that element's sites, in the structure's order.", "The formation energy is relative to bcc K, double hcp La, fcc Ac and trigonal Se.", "Our list of phases has no other structure of this formula, so none was compared.", "Actinium has no stable isotope, so this crystal is radioactive.", "The gap in r²SCAN+rVV10 is typically 20 to 30% too narrow, by our tests.", "With spin–orbit coupling a gap in r²SCAN+rVV10 is usually too narrow, so it needn't be nearer the real one than the gap without."], "caution": "Some of these results are doubtful; see the notes after them.", "values": {"formation_energy_eV_per_atom": -2.094, "energy_above_hull_meV_per_atom": 3, "cohesive_energy_eV_per_atom": 4.71, "band_gap_eV": 2.62, "density_g_per_cm3": 4.59, "volume_Å3_per_atom": 32.35, "magnetic_order": "none", "formation_energy_with_spin_orbit_eV_per_atom": -2.094, "band_gap_with_spin_orbit_eV": 2.48, "dimensions_of_bonding": 3, "is_polar": false, "nearest_neighbours_Å": {"La–Se": 3.03, "Ac–Se": 3.1, "K–Se": 3.3}, "neighbours": {"K1": "6 Se at 3.30 Å [KSe₆ octahedron, angles 83 to 97°]", "K2": "6 Se at 3.35 Å [KSe₆ octahedron, angles 83 to 97°]", "La": "6 Se (4 at 3.03 and 2 at 3.04 Å) [LaSe₆ octahedron, angles 86 to 94°]", "Ac": "6 Se at 3.10 Å [AcSe₆ octahedron, angles 86 to 94°]", "Se1": "3 La at 3.04 Å and 3 K at 3.35 Å", "Se2": "2 La at 3.03 Å, 1 Ac at 3.10 Å and 3 K (1 at 3.30 and 2 at 3.35 Å)"}, "lowest_mixture_of_other_formulas": [{"formula": "KLaSe2", "space_group": "R-3m", "share_of_atoms": 0.75, "formation_energy_eV_per_atom": -2.097, "structure_is_by_analogy": true}, {"formula": "KAcSe2", "space_group": "R-3m", "share_of_atoms": 0.25, "formation_energy_eV_per_atom": -2.096, "structure_is_by_analogy": true}], "energy_above_that_mixture_meV_per_atom": 3}, "structure": {"cell": {"a": 8.9, "c": 22.639}, "sites": [["K", "3a", 0, 0, 0], ["K", "9e", 0.5, 0, 0], ["La", "9d", 0.5, 0, 0.5], ["Ac", "3b", 0, 0, 0.5], ["Se", "6c", 0, 0, 0.2382], ["Se", "18h", 0.1634, 0.8366, 0.0939]], "relaxed_in": "r²SCAN+rVV10", "before_relaxation": {"source": "a calculated one from the Alexandria database", "space_group": "R-3m", "cell": {"a": 8.965, "c": 23.042}, "sites": [["K", "3a", 0, 0, 0], ["K", "9e", 0.5, 0, 0], ["La", "9d", 0.5, 0, 0.5], ["Ac", "3b", 0, 0, 0.5], ["Se", "6c", 0, 0, 0.2367], ["Se", "18h", 0.1634, 0.8366, 0.0953]]}}, "notes_on_the_results": {"notes": ["Through its 6 Se, La shares edges with 4 La and 2 Ac. Through its 6 Se, Ac shares edges with 6 La. That count leaves out K.", "No moments survive from a start with parallel spins.", "Whether the band gap is direct is left open, since the calculated cell is nearly 4 copies of a smaller one, whose bands it folds together."]}, "run_times": {"relaxation_and_ground_state": ["The learned potential PET-MAD, first guess at the structure, which DFT may not use (16 atoms): 7 s on 4 vCPUs (AMD EPYC).", "r²SCAN+rVV10 single point, 2 runs (16 atoms): 58 s (16 k-points) and 2.7 min (25 k-points, spin-polarised) on 4 vCPUs (Intel Xeon).", "r²SCAN+rVV10 single point (16 atoms, 108 k-points): 27 s on 16 vCPUs (Intel Xeon).", "r²SCAN+rVV10 relaxation (16 atoms, 25 k-points, 5 steps): 70 s on 16 vCPUs (Intel Xeon).", "r²SCAN+rVV10 single point with band energies (16 atoms, 25 k-points, bands at 35 k-points): 30 s on 16 vCPUs (Intel Xeon).", "r²SCAN+rVV10 single point with band energies (16 atoms, 25 k-points, bands at 3 k-points): 57 s on 4 vCPUs (Intel Xeon).", "r²SCAN+rVV10+SOC single point with band energies, 2 runs (16 atoms, 16 k-points): 2.1 min (bands at 8 k-points) and 11 min (with a search for the band edges over many further k-points) on 16 vCPUs (Intel Xeon).", "Together these used 4.5 vCPU-hours."]}}